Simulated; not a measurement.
{"interface": "Ru(0001) under a silica sheet that faces it with 2 methyl groups and 2 hydroxyl groups", "series": ["Ru(0001) under sheets of methylated silica", "Metals under a silica sheet that faces them with 2 methyl groups and 2 hydroxyl groups"], "model": "One (111) layer of cristobalite, Si8O12 in a cell, with four methyl groups on its far side, stands for a low-k film. It takes the lattice of a slab of four metal layers, of which two are held. A real film is amorphous, porous and thicker, and a deposited metal can react with it.", "method": "Plane-wave PAW calculations in the DFT code, at 0 K and with no zero-point energy, in a cell 30 Å high with a dipole correction, and a smooth cutoff centred on 570 eV. The structures were relaxed in r²SCAN+rVV10, with 3×3 k-points and 0.25 eV of Gaussian smearing. The values are single points on those, at that lattice. The functionals have 4×4 or 5×5 k-points and 0.2 eV of Gaussian smearing, extrapolated to none, and a search for lower electronic states. The RPA is on PBEsol's orbitals, without spin, on 3×3 k-points with 0.1 eV of Fermi–Dirac smearing and a screening cutoff of 200 eV.", "search": "The learned potential PET-MAD and D3 relaxed 96 random starts of the sheet on the metal, and 48 of the free one. r²SCAN+rVV10 then relaxed 5 and 4 of the low forms in which the sheet stayed whole, and the lowest of each counts. No reaction of the groups was searched for.", "known_errors": "With 2×2 k-points, or a screening cutoff of 150 eV, the RPA's values moved by up to 0.014 J/m² (4%) in three cases on Ru, and by up to 0.026 (14%) in two on Cu. Finer runs than ours didn't finish. With a methylated sheet raised by 4.5 Å, on Ru and on Cu, it gave within 0.003 J/m² of zero. In five cases another random search moved r²SCAN+rVV10's value by under 1% in four, and by 0.04 J/m² (14%) in one. One sheet lacks the dispersion of a thicker film's deeper layers, so its works are probably low.", "lab_check": "This sort has had no lab check, as a brief search found no measured work of adhesion on a low-k film. The nearest value that we have, compared after ours were known, is 0.8 J/m² for solid Cu on SiO2 at 500 °C (Furuya 1995, doi:10.1063/1.360604, from its abstract). For Cu under the hydroxylated sheet the RPA is 82% below that, and r²SCAN+rVV10 63%, though that silica's surface groups are unknown to us.", "doubts": ["Some of these results are doubtful; see the notes after them."], "result": {"quantity": "the work of adhesion, in J/m²", "about": "It's against the bare metal and the free sheet, each relaxed on that lattice. In each method the sheet was also raised rigidly by 0.2 and 0.5 Å, and the work is the largest on a parabola through those three points, within that range, so a rise of 0 means there or closer.", "values": {"r²SCAN+rVV10": 0.321, "r²SCAN": 0.094, "rev-vdW-DF2": 0.226, "RPBE+D4": 0.304, "RPA": 0.168}, "rise_of_the_sheet_A": {"r²SCAN+rVV10": 0.0, "r²SCAN": 0.15, "rev-vdW-DF2": 0.06, "RPBE+D4": 0.0, "RPA": 0.14}}, "r²SCAN+rVV10": {"area_A2": 81.9, "shortest_distance_to_the_metal_A": {"C": 3.15, "H": 2.6, "O": 2.28, "Si": 3.74}, "work_function_eV": {"bare": 5.14, "covered, which includes the sheet's own dipole": 3.66}, "free_sheets_vacuum_level_on_its_far_side_less_its_near_sides_eV": -0.29, "bader_charge_of_the_sheet_e": -0.14}, "structure": {"about": "Relaxed in r²SCAN+rVV10, in Å.", "cell": [[9.439, 2.336, 0.0], [-6.742, 7.007, 0.0], [0.0, 0.0, 30.0]], "atoms": ["Ru -1.348 -0.778 7.500", "Ru -2.697 0.000 9.626", "Ru -1.350 -0.778 11.754", "Ru -2.685 0.001 13.804", "Ru -2.697 1.557 7.500", "Ru -4.045 2.336 9.626", "Ru -2.702 1.558 11.745", "Ru -4.043 2.320 13.791", "Ru -4.045 3.893 7.500", "Ru -5.394 4.671 9.626", "Ru -4.044 3.892 11.763", "Ru -5.410 4.677 13.795", "Ru -5.394 6.228 7.500", "Ru -6.742 7.007 9.626", "Ru -5.391 6.227 11.756", "Ru -6.745 7.012 13.808", "Ru 0.000 1.557 7.500", "Ru -1.348 2.336 9.626", "Ru 0.001 1.558 11.758", "Ru -1.337 2.310 13.793", "Ru -1.348 3.893 7.500", "Ru -2.697 4.671 9.626", "Ru -1.351 3.897 11.764", "Ru -2.710 4.677 13.863", "Ru -2.697 6.228 7.500", "Ru -4.045 7.007 9.626", "Ru -2.699 6.228 11.765", "Ru -4.065 7.022 13.803", "Ru 2.697 1.557 7.500", "Ru 1.348 2.336 9.626", "Ru 2.698 1.552 11.755", "Ru 1.342 2.331 13.803", "Ru 1.348 3.893 7.500", "Ru 0.000 4.671 9.626", "Ru 1.348 3.892 11.759", "Ru 0.024 4.672 13.797", "Ru 0.000 6.228 7.500", "Ru -1.348 7.007 9.626", "Ru -0.005 6.229 11.748", "Ru -1.333 7.011 13.802", "Ru 5.394 1.557 7.500", "Ru 4.045 2.336 9.626", "Ru 5.396 1.552 11.764", "Ru 4.047 2.336 13.819", "Ru 4.045 3.893 7.500", "Ru 2.697 4.671 9.626", "Ru 4.049 3.893 11.762", "Ru 2.681 4.669 13.800", "Ru 2.697 6.228 7.500", "Ru 1.348 7.007 9.626", "Ru 2.696 6.231 11.756", "Ru 1.332 7.016 13.799", "Si 4.942 2.672 18.572", "Si 6.017 -0.172 18.935", "O 5.784 1.418 19.170", "O 3.826 3.065 19.695", "O 5.951 3.938 18.413", "C 4.162 2.251 16.961", "H 3.359 1.520 17.075", "H 4.917 1.810 16.294", "H 3.752 3.139 16.473", "C 5.919 -1.051 20.553", "H 6.721 -0.711 21.213", "H 4.967 -0.864 21.052", "H 6.029 -2.128 20.414", "Si 9.033 -0.598 18.462", "Si 9.149 -3.207 19.968", "O 9.302 -1.606 19.720", "O 7.442 -0.438 18.223", "O 9.618 0.851 18.887", "C 9.821 -1.216 16.921", "H 9.237 -2.046 16.504", "H 10.856 -1.535 17.059", "H 9.808 -0.405 16.179", "C 8.648 -3.514 21.712", "H 7.636 -3.159 21.908", "H 8.694 -4.575 21.956", "H 9.326 -2.988 22.388", "Si 0.098 2.437 18.232", "Si 1.294 -0.371 18.542", "O 0.568 0.932 17.903", "O -1.143 2.481 19.268", "O 1.327 3.243 18.888", "O -0.422 3.175 16.872", "H 0.054 3.023 16.020", "C 2.173 0.019 20.115", "H 1.454 0.404 20.843", "H 2.592 -0.901 20.529", "H 2.975 0.751 20.007", "Si 3.723 -1.734 17.541", "Si 3.988 -4.292 19.340", "O 3.628 -2.826 18.730", "O 2.316 -0.958 17.402", "O 4.884 -0.682 17.887", "O 4.060 -2.521 16.138", "H 4.854 -3.092 16.281", "C 3.450 -4.341 21.097", "H 3.562 -5.342 21.519", "H 4.044 -3.649 21.698", "H 2.400 -4.052 21.178"]}, "notes_on_the_results": {"doubts": ["In RPBE+D4 the DFT code warned of dispersion_reference_change.", "In RPA the DFT code warned of large_rpa_mesh_correction."]}, "run_times": ["r²SCAN+rVV10 relaxation of a bulk crystal, in the DFT code (2 atoms): 13 s on 8 vCPUs (AMD EPYC).", "r²SCAN+rVV10 relaxation, in the DFT code, 10 runs (48 to 100 atoms): 9 to 33 s each on one H200.", "relaxations with the learned potential PET-MAD and D3, and not DFT, 2 runs (48 to 100 atoms): 127 to 712 s each on 16 vCPUs (AMD EPYC, Intel Xeon).", "r²SCAN+rVV10 single point, in the DFT code, 5 runs (52 to 100 atoms): 15 to 65 s each on one H200.", "r²SCAN+rVV10 single point, in the DFT code (48 atoms): 12 s on one H100.", "r²SCAN single point, in the DFT code, 4 runs (48 to 100 atoms): 9 to 51 s each on one H200.", "r²SCAN single point, in the DFT code (100 atoms): 50 s on one H100.", "rev-vdW-DF2 single point, in the DFT code, 4 runs (52 to 100 atoms): 17 to 30 s each on one H200.", "rev-vdW-DF2 single point, in the DFT code (48 atoms): 12 s on one H100.", "RPBE+D4 single point, in the DFT code, 4 runs (48 to 100 atoms): 11 to 29 s each on one H200.", "RPBE+D4 single point, in the DFT code (100 atoms): 28 s on one H100.", "RPA@PBEsol single point, in the DFT code, 5 runs (48 to 100 atoms): 77 to 444 s each on one H200."]}